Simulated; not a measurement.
{"formula": "Ru2MnGa", "space_group": "P4/mmm", "property": "electric field gradients and quadrupole couplings", "method": {"name": "r²SCAN", "program": "dft", "known_error": "In our tests on 74 crystals, none a known magnet or with a U, 83 quadrupole couplings lay typically 10% from the measured ones, but small ones can be far off, and in four salts with nearly degenerate d orbitals Fe's Mössbauer splittings were mostly 1.6 to 3 times too large."}, "notes": ["The gradients are for atoms at rest. Vzz is the tensor's principal value of largest size. A coupling is the size of eQVzz/h, for the isotope's tabulated quadrupole moment Q (Stone, IAEA, INDC(NDS)-0833, 2021).", "The gradients are those of the magnetic state, whose order, uneven filling of the orbitals or slight distortion can give a site a gradient or an asymmetry that the structure's symmetry forbids. Where it makes a site's atoms differ, the largest is given. An NQR line leaves out the hyperfine field of that order, which would split it.", "The remaining notes are on the crystal's structure and ground state.", "r²SCAN can give a metal moments that are too large, or that the real one lacks, and can choose the wrong order."], "caution": "Some of these results are doubtful; see the notes after them.", "values": {"sites": {"Ru": {"Vzz_1e21_V_per_m2": 1.83, "asymmetry": 0.89, "isotope": "101Ru", "quadrupole_coupling_size_MHz": 20.3, "highest_NQR_line_MHz": 5.48}, "Mn": {"Vzz_1e21_V_per_m2": -0.6, "asymmetry": 0.0, "isotope": "55Mn", "quadrupole_coupling_size_MHz": 4.83, "highest_NQR_line_MHz": 1.45}, "Ga": {"Vzz_1e21_V_per_m2": 1.96, "asymmetry": 0.0, "Vzz_axis": "along c", "isotope": "69Ga", "quadrupole_coupling_size_MHz": 8.12, "highest_NQR_line_MHz": 4.06}}}, "structure": {"cell": {"a": 4.223, "c": 3.002}, "sites": [["Ru", "2e", 0, 0.5, 0.5], ["Mn", "1a", 0, 0, 0], ["Ga", "1c", 0.5, 0.5, 0]], "relaxed_in": "r²SCAN", "starting_structure": "a calculated one from the Open Quantum Materials Database"}, "ground_state": {"method": "r²SCAN", "program": "dft", "energy_above_hull_meV_per_atom": 48, "magnetic_order": "antiferromagnetic"}, "notes_on_the_results": {"notes": ["By Löwdin's projections, Ga's p orbital along the axis of Vzz holds 0.73 electrons, and the two across it 0.86 each on average. These counts move charge from anions to cations, so they compare only between sites with like neighbours, and to about 0.03 electron. In our tests an imbalance of under 0.2 electron followed the gradient poorly.", "At Ru and Mn, a coarser mesh of k-points may change the gradient by up to a quarter, or by 0.04 × 10²¹ V/m² where it is small.", "Where the asymmetry is near 1, Vzz's sign and axis say little.", "The remaining notes are on the crystal's structure and ground state.", "The crystal lies 48 meV per atom above another structure of this formula, one from the Materials Project in space group Fm-3m."]}, "run_times": {"this_property": ["r²SCAN single point with electric field gradients, 2 runs (8 atoms, spin-polarised): 14 s (12×12×12 k-mesh) and 25 s (16×16×16 k-mesh) on 16 vCPUs (Intel Xeon).", "r²SCAN single point (8 atoms, 2,048 k-points, spin-polarised): 24 s on 16 vCPUs (Intel Xeon).", "Together these used 17 vCPU-minutes."]}}